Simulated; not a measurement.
{"formula": "La2Ni4GaGe3", "space_group": "P-4m2", "property": "Bader charges", "method": {"name": "r²SCAN, with Bader's analysis of the density", "program": "our DFT code", "known_error": "In our tests on over 100 crystals, our DFT code's and VASP's mean charges of an element differed by 0.01 e in the median, and by about 0.3 e at most, in perchlorates, where our DFT code's match a calculation with all the electrons."}, "notes": ["Sites are numbered by element in the order of the structure's list, and are given only where an element's atoms differ by 0.05 e or more.", "A Bader charge is not an oxidation state: in a salt it's usually smaller, and in an alloy it also counts how the atoms share the space.", "Our own script averages the atoms' charges, and gives any maximum of the density on a bond between two like atoms of a non-metal or metalloid to those atoms.", "Electrons between the atoms, as in an electride, count as an atom's unless the density has a maximum there."], "structure": {"cell": {"a": 4.187, "c": 9.756}, "sites": [["La", "2g", 0, 0.5, 0.2478], ["Ni", "1a", 0, 0, 0], ["Ni", "1b", 0.5, 0.5, 0], ["Ni", "2g", 0, 0.5, 0.6278], ["Ga", "1c", 0.5, 0.5, 0.5], ["Ge", "1d", 0, 0, 0.5], ["Ge", "2g", 0, 0.5, 0.8763]], "relaxed_in": "r²SCAN", "starting_structure": "a calculated one from the Alexandria database"}, "values": {"mean_charges_e": {"La": 1.54, "Ni": -0.45, "Ga": 0.01, "Ge": -0.43}, "charges_of_unlike_sites_e": {"Ni1": -0.32, "Ni2": -0.32, "Ni3": -0.58, "Ge1": -0.37, "Ge2": -0.46}, "mean_basin_volumes_Å3": {"La": 20.5, "Ni": 14.9, "Ga": 15.7, "Ge": 18.3}}, "ground_state": {"method": "r²SCAN", "program": "our DFT code", "energy_above_hull_meV_per_atom": 0, "magnetic_order": "none"}, "run_times": {"this_property": ["Our DFT code, r²SCAN single point with Bader charges (10 atoms, 576 k-points): 63 s on 4 vCPUs (AMD EPYC)."]}}